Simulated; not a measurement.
{"material": "amorphous Mg₀.₈Si₀.₂O₀.₈₇N₀.₂₂ on 4H-SiC", "family": "amorphous insulators on GaN and silicon carbide", "design": {"channel": "4H-SiC", "host": "Mg", "guest": "Si", "share": 0.2, "nitrogen": 0.2}, "what": "one cell of amorphous Mg₀.₈Si₀.₂O₀.₈₇N₀.₂₂", "formula": "Mg51N14O56Si13", "method": "Quenched from the melt with the learned potential PET-MAD, which also gave the vibrations, and relaxed with its cell in r²SCAN (our DFT code). The gap with vibrations is from one snapshot, so its difference from the gap at rest is noisy. A gap is at Γ. It passes over one filled level for every 20 anions, and up to as many empty ones that are spread over fewer than ten atoms. The optical permittivity is from r²SCAN in VASP.", "check_against_measurements": {"summary": "Barriers for holes were compared with 18 photoemission values from three groups, mostly of simple oxides on GaN. A change of insulator within one group's values was 0.63 eV off, against 1.03 eV for predicting no change, but among the metal oxides alone it was hardly better than predicting no change. Barriers for electrons failed the same check (1.6 eV off, no better than no change), and oxynitrides, the interface's own dipole and the other properties are unchecked.", "properties": {"barrier for holes": {"bar": "missed, with an error in a change of 0.63 eV, where 0.5 was allowed and predicting no change gives 1.03", "least_change_taken_as_resolved": "0.65 eV"}}, "failed": {"barrier for electrons": "an error in a change of 1.63 eV, against a bar of 0.50 and 1.60 for predicting no change"}}, "known_limit": "Against 12 measured cases on GaN and SiC, ten of this method's conduction edges were within about 0.8 eV, as often high as low. MgO's was about 3 eV too low, and that of an oxide of Al and Ti 1.5 eV too high. So a change in the barrier for electrons between insulators was no better than predicting none.", "caveats": ["By our own rule, a cell is partly crystallised if its cations' strongest Bragg peak is over half a perfect crystal's. Glassy ones have 0.15 to 0.4 of it, and some lie between.", "The hybrid's gaps of these glasses can miss those of real films by about 2 eV either way. Silica's is 9.9 eV against a measured 8.9 (Afanas'ev and Stesmans, 2000), and MgO's barriers on GaN are 2.3 eV for holes and 0.1 for electrons, against a measured 1.2 and 2.8 (Supardan and colleagues, 2019)."], "quench_ps": 14.1, "partly_crystallised": false, "density_g_cm3": 2.853, "optical_permittivity_zz": 3.049, "gap_ev": {"r2scan": 2.837, "hse06": 3.658, "dielectric_dependent_pbe0": 5.042, "dielectric_dependent_pbe0_with_vibrations": 4.912}, "cations": {"Mg": {"anions_around": 4.412, "median_bond_angstrom": 2.049}, "Si": {"anions_around": 4.0, "median_bond_angstrom": 1.664}}, "largest_force_left_ev_angstrom": 0.036, "structure_from_learned_potential": {"lattice_angstrom": [[11.621, 0.0, 0.0], [0.0, 11.621, 0.0], [0.0, 0.0, 11.621]], "sites_fractional": [["Mg", 0.7011, 0.2439, 0.3843], ["Mg", 0.6666, 0.4415, 0.6869], ["N", 0.833, 0.1238, 0.3674], ["O", 0.5535, 0.2249, 0.4655], ["O", 0.3431, 0.1627, 0.1441], ["O", 0.7376, 0.6326, 0.4458], ["Mg", 0.5537, 0.5223, 0.9445], ["Mg", 0.5581, 0.1042, 0.5787], ["Mg", 0.0855, 0.3522, 0.0498], ["O", 0.096, 0.1084, 0.3229], ["O", 0.2514, 0.3036, 0.9892], ["Mg", 0.9581, 0.5283, 0.7108], ["O", 0.4844, 0.9486, 0.5427], ["Mg", 0.5952, 0.6666, 0.5269], ["Si", 0.7528, 0.9505, 0.0512], ["O", 0.2037, 0.5465, 0.8442], ["Mg", 0.3178, 0.4471, 0.9328], ["O", 0.6369, 0.2972, 0.2265], ["Mg", 0.8759, 0.7859, 0.9161], ["N", 0.066, 0.3229, 0.4711], ["O", 0.8282, 0.3587, 0.88], ["O", 0.6506, 0.7446, 0.6591], ["O", 0.8561, 0.6623, 0.2315], ["Mg", 0.0722, 0.6225, 0.9594], ["O", 0.556, 0.6778, 0.1801], ["O", 0.6195, 0.9954, 0.0224], ["N", 0.6973, 0.472, 0.0721], ["Mg", 0.5396, 0.8397, 0.9977], ["Mg", 0.8654, 0.0929, 0.5361], ["O", 0.0761, 0.5381, 0.588], ["O", 0.3948, 0.8768, 0.0794], ["Mg", 0.9416, 0.5147, 0.2391], ["Mg", 0.7975, 0.514, 0.9235], ["O", 0.8098, 0.5239, 0.6262], ["O", 0.9805, 0.7721, 0.486], ["Mg", 0.3223, 0.951, 0.4858], ["Mg", 0.2944, 0.4894, 0.3734], ["Mg", 0.0798, 0.9503, 0.2618], ["Mg", 0.8762, 0.0266, 0.8172], ["N", 0.2731, 0.1195, 0.4771], ["Si", 0.4927, 0.6263, 0.2949], ["O", 0.0161, 0.2369, 0.921], ["Mg", 0.5346, 0.4225, 0.1678], ["Mg", 0.5565, 0.0612, 0.8757], ["O", 0.1273, 0.5166, 0.3533], ["Mg", 0.3301, 0.7486, 0.3681], ["Mg", 0.4319, 0.932, 0.707], ["Mg", 0.2067, 0.6486, 0.63], ["O", 0.9171, 0.9059, 0.2783], ["Mg", 0.1735, 0.1893, 0.8571], ["O", 0.5521, 0.8905, 0.8175], ["Mg", 0.4036, 0.6462, 0.0916], ["Si", 0.7347, 0.1712, 0.7194], ["Mg", 0.3947, 0.9973, 0.1979], ["O", 0.5283, 0.5114, 0.594], ["Mg", 0.7164, 0.6513, 0.1409], ["N", 0.6423, 0.2826, 0.7324], ["O", 0.1247, 0.7808, 0.7105], ["O", 0.4579, 0.1055, 0.7238], ["Si", 0.1052, 0.7868, 0.419], ["O", 0.0355, 0.0848, 0.5489], ["O", 0.8566, 0.3695, 0.233], ["O", 0.0579, 0.512, 0.1027], ["Mg", 0.8323, 0.7587, 0.3787], ["N", 0.2122, 0.2561, 0.6987], ["Mg", 0.5292, 0.3919, 0.4571], ["Mg", 0.4749, 0.2688, 0.7826], ["Mg", 0.9721, 0.8081, 0.6533], ["Mg", 0.7711, 0.659, 0.734], ["O", 0.2402, 0.6752, 0.0453], ["O", 0.4788, 0.6841, 0.9402], ["Si", 0.7934, 0.5114, 0.4842], ["Mg", 0.3086, 0.6889, 0.8808], ["O", 0.2658, 0.954, 0.6587], ["Si", 0.7474, 0.3516, 0.1479], ["O", 0.3092, 0.108, 0.9207], ["O", 0.035, 0.2319, 0.1499], ["N", 0.8886, 0.1899, 0.7216], ["Si", 0.8063, 0.9924, 0.3103], ["Mg", 0.5452, 0.7147, 0.7878], ["O", 0.3642, 0.9015, 0.3306], ["O", 0.2893, 0.8538, 0.8487], ["O", 0.7363, 0.8065, 0.0375], ["O", 0.1413, 0.9281, 0.4336], ["Si", 0.4128, 0.5245, 0.6765], ["Mg", 0.179, 0.4248, 0.7186], ["Mg", 0.1752, 0.6014, 0.1988], ["Si", 0.3641, 0.2059, 0.0093], ["O", 0.1, 0.9817, 0.8291], ["O", 0.2975, 0.4951, 0.602], ["O", 0.8506, 0.8651, 0.7538], ["Si", 0.0533, 0.465, 0.4641], ["Mg", 0.6809, 0.2683, 0.9195], ["O", 0.4304, 0.4807, 0.0507], ["O", 0.7144, 0.3989, 0.4687], ["Mg", 0.9662, 0.7704, 0.1748], ["O", 0.7222, 0.8983, 0.3782], ["Mg", 0.9154, 0.1596, 0.0515], ["N", 0.7195, 0.0626, 0.6231], ["O", 0.9205, 0.5058, 0.4222], ["Mg", 0.242, 0.292, 0.5115], ["Si", 0.9318, 0.2917, 0.819], ["O", 0.501, 0.7188, 0.4026], ["N", 0.9077, 0.6268, 0.8432], ["N", 0.1171, 0.7641, 0.2746], ["O", 0.5411, 0.4994, 0.3233], ["Mg", 0.9728, 0.2363, 0.315], ["N", 0.3479, 0.6147, 0.2644], ["Mg", 0.0452, 0.9363, 0.9939], ["O", 0.0142, 0.3794, 0.7479], ["Mg", 0.302, 0.1209, 0.6555], ["Mg", 0.6893, 0.9046, 0.6918], ["N", 0.5009, 0.2301, 0.9641], ["O", 0.217, 0.7322, 0.4875], ["Mg", 0.4207, 0.1837, 0.3704], ["Si", 0.1366, 0.0734, 0.4526], ["Si", 0.1879, 0.8953, 0.7605], ["N", 0.8787, 0.991, 0.9894], ["O", 0.3632, 0.3466, 0.4065], ["O", 0.3939, 0.6602, 0.7142], ["O", 0.7196, 0.109, 0.849], ["O", 0.7488, 0.0111, 0.1812], ["O", 0.764, 0.2346, 0.0676], ["O", 0.6581, 0.561, 0.8191], ["N", 0.1658, 0.9746, 0.1105], ["Mg", 0.5438, 0.9197, 0.3807], ["Mg", 0.2371, 0.8174, 0.1454], ["O", 0.4272, 0.441, 0.7909], ["Mg", 0.6175, 0.1321, 0.1505], ["Mg", 0.2868, 0.9594, 0.981], ["Mg", 0.1733, 0.1395, 0.1705], ["O", 0.522, 0.0676, 0.2788], ["Mg", 0.0435, 0.2394, 0.6257], ["O", 0.011, 0.7739, 0.0153]]}, "structure_after_r2scan": {"lattice_angstrom": [[11.535, -0.075, 0.122], [-0.075, 11.699, -0.069], [0.122, -0.069, 11.632]], "sites_fractional": [["Mg", 0.7074, 0.2486, 0.381], ["Mg", 0.6686, 0.4411, 0.6862], ["N", 0.834, 0.1234, 0.3648], ["O", 0.559, 0.2254, 0.4663], ["O", 0.3415, 0.1602, 0.1386], ["O", 0.7408, 0.6337, 0.4481], ["Mg", 0.556, 0.5263, 0.9496], ["Mg", 0.5641, 0.1051, 0.5775], ["Mg", 0.0825, 0.352, 0.0547], ["O", 0.1016, 0.1078, 0.3236], ["O", 0.2515, 0.3059, 0.9898], ["Mg", 0.9605, 0.5291, 0.7145], ["O", 0.4866, 0.9502, 0.5416], ["Mg", 0.5956, 0.6695, 0.5268], ["Si", 0.7516, 0.9497, 0.0502], ["O", 0.2024, 0.5459, 0.8431], ["Mg", 0.3162, 0.45, 0.9311], ["O", 0.6283, 0.299, 0.2272], ["Mg", 0.88, 0.7853, 0.9169], ["N", 0.0648, 0.322, 0.4713], ["O", 0.8289, 0.3588, 0.8855], ["O", 0.6519, 0.7444, 0.6613], ["O", 0.8534, 0.6635, 0.2303], ["Mg", 0.0711, 0.6198, 0.9613], ["O", 0.5562, 0.6812, 0.1798], ["O", 0.6184, 0.9948, 0.0231], ["N", 0.6938, 0.4725, 0.0735], ["Mg", 0.5376, 0.8397, 0.9986], ["Mg", 0.866, 0.0906, 0.5317], ["O", 0.0777, 0.5361, 0.5881], ["O", 0.3902, 0.8764, 0.0781], ["Mg", 0.9322, 0.5149, 0.2377], ["Mg", 0.7965, 0.5131, 0.924], ["O", 0.8139, 0.5277, 0.6266], ["O", 0.978, 0.7724, 0.483], ["Mg", 0.3228, 0.9469, 0.489], ["Mg", 0.3029, 0.4922, 0.3875], ["Mg", 0.0821, 0.9499, 0.2625], ["Mg", 0.8873, 0.0248, 0.8158], ["N", 0.276, 0.1162, 0.4795], ["Si", 0.4946, 0.6276, 0.2958], ["O", 0.0161, 0.2405, 0.924], ["Mg", 0.5251, 0.4223, 0.1711], ["Mg", 0.5566, 0.0622, 0.8772], ["O", 0.1372, 0.5141, 0.3585], ["Mg", 0.3255, 0.7499, 0.3568], ["Mg", 0.4363, 0.9369, 0.7034], ["Mg", 0.2075, 0.6501, 0.6252], ["O", 0.9172, 0.906, 0.2768], ["Mg", 0.1755, 0.2034, 0.857], ["O", 0.547, 0.8914, 0.8185], ["Mg", 0.4021, 0.6438, 0.0944], ["Si", 0.7395, 0.1694, 0.7218], ["Mg", 0.3906, 0.995, 0.2001], ["O", 0.5325, 0.5129, 0.5931], ["Mg", 0.7157, 0.6519, 0.1392], ["N", 0.6488, 0.2821, 0.7327], ["O", 0.1217, 0.778, 0.7051], ["O", 0.459, 0.1066, 0.7224], ["Si", 0.105, 0.7867, 0.4169], ["O", 0.0357, 0.0848, 0.5479], ["O", 0.8483, 0.3699, 0.2338], ["O", 0.0542, 0.5102, 0.1071], ["Mg", 0.8303, 0.761, 0.3772], ["N", 0.2142, 0.2593, 0.6956], ["Mg", 0.5358, 0.3924, 0.4537], ["Mg", 0.4788, 0.2687, 0.7802], ["Mg", 0.971, 0.8111, 0.6486], ["Mg", 0.7723, 0.6606, 0.7375], ["O", 0.2394, 0.6649, 0.0461], ["O", 0.4778, 0.6841, 0.9414], ["Si", 0.797, 0.5148, 0.4855], ["Mg", 0.307, 0.688, 0.8824], ["O", 0.2674, 0.9515, 0.6659], ["Si", 0.7405, 0.3534, 0.1479], ["O", 0.3024, 0.1114, 0.9168], ["O", 0.0332, 0.2303, 0.153], ["N", 0.8932, 0.1896, 0.7258], ["Si", 0.8059, 0.9922, 0.3085], ["Mg", 0.5432, 0.7151, 0.7882], ["O", 0.3678, 0.902, 0.3337], ["O", 0.2703, 0.8498, 0.8596], ["O", 0.7342, 0.8068, 0.035], ["O", 0.1405, 0.9275, 0.4321], ["Si", 0.4138, 0.5246, 0.6735], ["Mg", 0.1802, 0.4269, 0.7149], ["Mg", 0.1772, 0.5947, 0.2052], ["Si", 0.3626, 0.2071, 0.0061], ["O", 0.0835, 0.9751, 0.8214], ["O", 0.301, 0.4994, 0.5934], ["O", 0.8496, 0.8606, 0.7551], ["Si", 0.0554, 0.4637, 0.464], ["Mg", 0.6802, 0.2673, 0.9197], ["O", 0.4288, 0.4801, 0.0496], ["O", 0.718, 0.4017, 0.4691], ["Mg", 0.9675, 0.7695, 0.1753], ["O", 0.7206, 0.8994, 0.378], ["Mg", 0.9115, 0.1595, 0.0548], ["N", 0.7233, 0.0601, 0.6253], ["O", 0.9246, 0.5072, 0.4199], ["Mg", 0.2438, 0.2888, 0.5093], ["Si", 0.933, 0.2929, 0.8224], ["O", 0.5009, 0.7201, 0.4034], ["N", 0.9081, 0.6261, 0.848], ["N", 0.1193, 0.7622, 0.2727], ["O", 0.546, 0.5037, 0.3239], ["Mg", 0.9783, 0.2339, 0.32], ["N", 0.351, 0.6088, 0.2656], ["Mg", 0.0441, 0.9387, 0.9923], ["O", 0.0154, 0.3816, 0.751], ["Mg", 0.3011, 0.1201, 0.6576], ["Mg", 0.6916, 0.9041, 0.6951], ["N", 0.5004, 0.2289, 0.9595], ["O", 0.2168, 0.7352, 0.4844], ["Mg", 0.426, 0.1825, 0.3733], ["Si", 0.1395, 0.0714, 0.4522], ["Si", 0.181, 0.8914, 0.7623], ["N", 0.8785, 0.9916, 0.9887], ["O", 0.3688, 0.3453, 0.4047], ["O", 0.3941, 0.6587, 0.7152], ["O", 0.7202, 0.1084, 0.8502], ["O", 0.7473, 0.0088, 0.1813], ["O", 0.7585, 0.2346, 0.0694], ["O", 0.6582, 0.56, 0.8203], ["N", 0.1631, 0.9748, 0.1088], ["Mg", 0.5424, 0.9199, 0.3791], ["Mg", 0.2216, 0.8122, 0.1264], ["O", 0.4226, 0.4388, 0.784], ["Mg", 0.6173, 0.1313, 0.1508], ["Mg", 0.2893, 0.965, 0.9819], ["Mg", 0.1712, 0.1384, 0.167], ["O", 0.5202, 0.068, 0.2774], ["Mg", 0.0435, 0.2392, 0.6262], ["O", 0.0163, 0.7752, 0.0167]]}, "run_times": ["r²SCAN and HSE06 on the channel's crystal in our DFT code (8 atoms): 8 s on 16 vCPUs (Intel Xeon).", "melt, quench and vibrations of the glass with PET-MAD, 6 runs (134 atoms): 1,095 to 1,670 s each on 4 vCPUs (Intel Xeon).", "r²SCAN relaxation of the glass in our DFT code, 6 runs (134 atoms): 159 to 777 s each on 16 vCPUs (AMD EPYC, Intel Xeon).", "levels of the glass in our DFT code, once with HSE06 and twice with dielectric-dependent PBE0, 6 runs (134 atoms): 255 to 763 s each on 16 vCPUs (AMD EPYC, Intel Xeon).", "melt and quench of the insulator on the channel with PET-MAD, 10 runs (304 atoms): 1,289 to 2,109 s each on 16 vCPUs (AMD EPYC).", "r²SCAN relaxation of the stack in our DFT code, 10 runs (400 atoms): 158 to 415 s each on 16 vCPUs (AMD EPYC, Intel Xeon)."]}